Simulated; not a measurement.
{"material": "amorphous Ga₄₇Zn₂₇Al₁₄In₁₂ oxide", "family": "amorphous oxide semiconductors", "design": {"base": "Ga", "second": "Zn", "second_percent": 27, "third": "Al", "third_percent": 14, "fourth": "In", "fourth_percent": 12}, "nominal_atomic_percent": {"Al": 5.92, "Ga": 19.87, "In": 5.07, "O": 57.72, "Zn": 11.42}, "method": "One cell of this glass, which learned potentials quenched from the melt and DFT then relaxed. One cell's values scatter about the glass's. Springs kept the hot anions from pairing. So fast a quench leaves more disorder than a real glass has, and the composition may really crystallise or unmix. VASP then calculated the cells in r²SCAN+rVV10 at one k-point, without spin. A cell counts as relaxed if no force is over 0.15 eV/Å. A learned potential proposes how the ions follow a strain or a field, and directions in which it slides are pinned. That can leave one cell's modulus a fifth too high. The moduli are Voigt's averages, an upper bound. Neighbours are counted within 1.32 times the cation's usual distance to its three nearest anions, and their means are over the cations. The mean bond length averages each kind of bond's median. The formation energy is from the elements' crystals and molecules, whose runs had their own cutoff and k-meshes, with no correction. The electrons' responses are plain r²SCAN's. The spectrum is of independent electrons on a finer mesh, with the empty bands raised by HSE06's shift. Tauc's line is fitted where α is 30,000 to 200,000 per cm, and no gap is given where it ends well below the cells' lowest transitions. The index is at 633 nm, from ε∞ in a finite field, with that spectrum's dispersion.", "check_against_measurements": {"summary": "Against measurements on dense films and bulk glasses of oxides and oxynitrides, this method's mean error, and its root-mean-square error in a change, were: density 1% low and 5% (45 cases); Young's modulus 18% low and 21% (29 cases); index 1% high and 3% (34 cases); dielectric constant κ 3% low and 37% (76 cases); Tauc gap 13% low and 23% (31 cases, and 1 with no value). Over amorphous materials of all sorts, they were 1% high and 2% for 50 bond lengths, and 1% high and 13% for 53 coordination numbers. No formation energy or thermal conductivity was compared.", "properties": {"density": {"bar": "met", "least_change_taken_as_resolved": "12%"}, "Young's modulus": {"bar": "missed, with an error in a change of 21% (23% among films), against a bar of 11% and 64% for predicting no change", "least_change_taken_as_resolved": "26%"}, "refractive index": {"bar": "missed, with an error in a change of 4.1% among films, against a bar of 3.5% and 19% for predicting no change", "least_change_taken_as_resolved": "7%"}, "dielectric constant κ": {"bar": "missed, with an error in a change of 37% (45% among films), against a bar of 15% and 90% for predicting no change", "least_change_taken_as_resolved": "57%"}, "mean bond length": {"bar": "missed, with an error in a change of 2.7% among films, against a bar of 2% and 22% for predicting no change", "least_change_taken_as_resolved": "4%"}, "mean coordination number": {"bar": "missed, with an error in a change of 13% (15% among films), against a bar of 10% and 69% for predicting no change", "least_change_taken_as_resolved": "17%"}}}, "atoms_in_the_cell": {"Al": 6, "Ga": 21, "In": 5, "O": 60, "Zn": 12}, "density_g_per_cm3": 5.165, "youngs_modulus_gpa": 117.635, "mean_coordination": 4.659, "mean_bond_length_angstrom": 1.941, "formation_energy_ev_per_atom": -2.055, "static_dielectric_constant": 11.277, "refractive_index": 1.892, "bulk_modulus_gpa": 111.66, "shear_modulus_gpa": 44.41, "electronic_dielectric_constant": 3.466, "hse06_gap_between_levels_at_gamma_ev": 3.182, "failures": [], "structure_from_the_learned_potential": {"cubic_cell_side_angstrom": 10.839, "positions_angstrom": {"Al": [[10.716, 7.051, 1.451], [5.834, 5.329, 2.641], [6.364, 10.597, 1.096], [6.822, 2.678, 1.686], [0.699, 10.469, 5.841], [0.928, 4.392, 0.715]], "Ga": [[8.786, 0.479, 4.133], [6.167, 9.126, 3.745], [6.28, 3.985, 7.777], [7.404, 9.737, 9.106], [10.786, 4.651, 3.795], [4.06, 3.482, 1.059], [3.018, 9.135, 2.719], [6.872, 6.533, 5.762], [10.562, 3.259, 8.703], [2.277, 8.643, 7.402], [4.332, 3.605, 5.573], [0.854, 6.06, 9.173], [6.825, 1.226, 6.537], [1.581, 8.807, 10.553], [1.97, 0.714, 8.558], [4.101, 6.02, 7.825], [9.63, 5.903, 6.629], [9.607, 0.256, 8.216], [7.758, 3.609, 4.622], [3.058, 3.371, 8.881], [9.788, 2.42, 1.975]], "In": [[6.54, 5.936, 9.946], [1.598, 4.359, 6.297], [1.98, 1.892, 3.345], [3.034, 0.524, 0.548], [3.364, 6.325, 0.624]], "O": [[3.78, 7.693, 6.977], [3.945, 2.346, 4.324], [6.487, 2.057, 8.189], [2.247, 5.243, 8.213], [7.956, 1.821, 5.13], [6.385, 6.161, 1.209], [1.318, 3.574, 4.374], [9.403, 1.894, 8.97], [2.767, 7.675, 3.764], [6.653, 3.786, 3.057], [1.891, 10.569, 2.262], [5.618, 9.812, 8.51], [8.441, 7.417, 6.307], [5.72, 3.165, 0.434], [9.195, 6.756, 0.573], [1.393, 2.469, 8.762], [0.287, 5.375, 2.148], [7.146, 0.291, 10.413], [0.693, 2.781, 1.568], [9.96, 10.394, 5.188], [8.371, 2.713, 0.892], [3.014, 8.388, 0.925], [9.374, 3.486, 3.512], [5.868, 6.109, 4.179], [1.839, 0.593, 4.97], [3.474, 1.977, 1.865], [5.802, 8.238, 5.343], [4.803, 10.3, 0.294], [6.448, 1.065, 2.297], [1.264, 6.366, 0.213], [0.161, 5.898, 5.215], [1.102, 8.76, 6.025], [2.997, 10.397, 7.471], [10.837, 8.697, 0.533], [0.007, 4.468, 10.039], [9.24, 9.566, 9.155], [4.136, 5.045, 2.113], [3.575, 5.266, 5.84], [1.647, 10.591, 10.11], [4.512, 6.795, 9.742], [5.303, 0.413, 5.841], [3.608, 1.598, 9.532], [3.155, 2.83, 6.886], [6.832, 9.118, 1.978], [10.185, 6.647, 8.3], [0.43, 0.231, 7.492], [7.968, 10.706, 7.293], [1.726, 7.901, 8.977], [7.54, 4.376, 9.096], [2.682, 4.169, 0.023], [8.186, 5.065, 5.635], [7.534, 10.049, 4.463], [6.005, 5.954, 7.34], [4.641, 4.334, 8.674], [9.755, 0.658, 2.592], [10.495, 4.17, 7.112], [10.713, 8.049, 2.95], [7.063, 8.042, 9.995], [6.111, 3.403, 5.976], [4.569, 9.965, 3.294]], "Zn": [[5.132, 0.973, 3.76], [9.475, 7.769, 9.763], [10.812, 9.856, 2.183], [5.362, 0.839, 9.302], [7.672, 7.655, 1.175], [4.983, 8.67, 10.022], [4.13, 6.968, 4.92], [0.903, 7.594, 4.479], [5.058, 9.41, 6.717], [8.562, 9.231, 5.955], [7.764, 2.477, 9.845], [3.407, 1.013, 6.049]]}}, "structure_relaxed_by_dft": {"cubic_cell_side_angstrom": 10.824, "positions_angstrom": {"Al": [[10.693, 7.031, 1.457], [5.8, 5.319, 2.64], [6.371, 10.583, 1.09], [6.822, 2.685, 1.671], [0.707, 10.452, 5.817], [0.935, 4.392, 0.715]], "Ga": [[8.769, 0.491, 4.113], [6.149, 9.114, 3.739], [6.279, 3.979, 7.762], [7.414, 9.713, 9.089], [10.769, 4.637, 3.798], [4.052, 3.469, 1.05], [3.003, 9.137, 2.718], [6.863, 6.54, 5.754], [10.523, 3.264, 8.702], [2.281, 8.645, 7.398], [4.33, 3.615, 5.556], [0.855, 6.059, 9.167], [6.824, 1.22, 6.529], [1.555, 8.798, 10.542], [1.971, 0.731, 8.551], [4.095, 6.019, 7.821], [9.614, 5.894, 6.62], [9.612, 0.244, 8.207], [7.732, 3.609, 4.611], [3.054, 3.381, 8.883], [9.785, 2.424, 1.952]], "In": [[6.514, 5.902, 9.93], [1.594, 4.331, 6.295], [1.985, 1.874, 3.336], [3.029, 0.51, 0.548], [3.362, 6.332, 0.645]], "O": [[3.783, 7.693, 6.965], [3.939, 2.354, 4.312], [6.463, 2.053, 8.182], [2.248, 5.235, 8.202], [7.961, 1.824, 5.134], [6.326, 6.157, 1.199], [1.293, 3.527, 4.385], [9.376, 1.883, 8.956], [2.769, 7.654, 3.744], [6.624, 3.78, 3.044], [1.859, 10.563, 2.259], [5.615, 9.79, 8.508], [8.437, 7.421, 6.308], [5.722, 3.17, 0.412], [9.17, 6.698, 0.595], [1.382, 2.486, 8.749], [0.308, 5.365, 2.155], [7.161, 0.285, 10.4], [0.717, 2.777, 1.556], [9.958, 10.388, 5.157], [8.363, 2.732, 0.872], [3.012, 8.395, 0.92], [9.346, 3.482, 3.493], [5.858, 6.101, 4.17], [1.866, 0.57, 4.954], [3.487, 1.958, 1.864], [5.798, 8.227, 5.343], [4.809, 10.294, 0.289], [6.463, 1.07, 2.288], [1.266, 6.366, 0.229], [0.18, 5.882, 5.216], [1.102, 8.746, 6.019], [3.02, 10.39, 7.478], [10.795, 8.67, 0.546], [0.0, 4.473, 10.038], [9.26, 9.535, 9.145], [4.104, 5.024, 2.128], [3.558, 5.27, 5.832], [1.623, 10.585, 10.097], [4.496, 6.789, 9.738], [5.303, 0.413, 5.822], [3.6, 1.602, 9.533], [3.167, 2.831, 6.888], [6.804, 9.092, 1.963], [10.164, 6.637, 8.289], [0.447, 0.245, 7.46], [7.963, 10.682, 7.289], [1.724, 7.887, 8.966], [7.558, 4.374, 9.071], [2.681, 4.174, 0.012], [8.174, 5.069, 5.618], [7.527, 10.031, 4.446], [6.0, 5.951, 7.333], [4.653, 4.337, 8.685], [9.726, 0.656, 2.557], [10.469, 4.161, 7.1], [10.679, 8.025, 2.958], [7.087, 7.997, 9.963], [6.114, 3.4, 5.957], [4.552, 9.969, 3.297]], "Zn": [[5.14, 0.989, 3.753], [9.411, 7.72, 9.748], [10.76, 9.836, 2.182], [5.346, 0.826, 9.283], [7.657, 7.627, 1.176], [4.979, 8.652, 10.016], [4.118, 6.97, 4.928], [0.907, 7.577, 4.476], [5.06, 9.402, 6.714], [8.569, 9.223, 5.935], [7.736, 2.463, 9.824], [3.419, 1.017, 6.046]]}}, "run_times": ["melt and quench on the learned potential PET-MAD-S 1.6 (with VASP's single points, to correct its pressure), 6 runs (97 to 104 atoms): 3,021 to 4,215 s each on 16 vCPUs (AMD EPYC).", "r²SCAN+rVV10 relaxation in VASP, 6 runs (97 to 104 atoms): 628 to 4,594 s each on 16 vCPUs (AMD EPYC, Intel Xeon).", "r²SCAN response to a field in VASP, 4 runs (97 to 104 atoms): 1,901 to 5,683 s each on 16 vCPUs (AMD EPYC, Intel Xeon).", "r²SCAN+rVV10 force constants in VASP, 4 runs (97 to 104 atoms): 1,554 to 2,408 s each on 16 vCPUs (AMD EPYC, Intel Xeon).", "r²SCAN+rVV10 elastic constants in VASP, 6 runs (97 to 104 atoms): 1,630 to 5,323 s each on 16 vCPUs (AMD EPYC, Intel Xeon).", "HSE06 levels in VASP, 4 runs (97 to 104 atoms): 337 to 433 s each on 16 vCPUs (AMD EPYC, Intel Xeon).", "r²SCAN optical spectrum in VASP, 4 runs (97 to 104 atoms): 1,195 to 2,348 s each on 16 vCPUs (AMD EPYC, Intel Xeon)."]}